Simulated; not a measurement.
{"formula": "NdMgNi4H4", "space_group": "Pmn2_1", "property": "relaxed structure and formation energy", "method": {"name": "r²SCAN", "program": "our DFT code", "known_error": "On magnetic metals in our tests, it missed measured formation enthalpies by 0.08 eV per atom and volumes by 2% on average. Its competing phases and elements may have used any of our builds. Put on one zero, their energies agreed within 0.13 meV per atom in nine of ten, but about one magnetic run in fifty ended in another state."}, "notes": ["A learned potential took the relaxation's first steps, and DFT finished it. No distortion of lower symmetry was looked for, except any that an order of spins or orbitals brings, so the crystal may be unstable against one.", "The hull is built from a list of measured and predicted phases of these elements, in the same method. Most of those were relaxed by a learned potential and then loosely by DFT, which in a few left the potential's cell as it was.", "The states at the Fermi level are averaged over about 0.1 eV.", "The formation energy leaves out zero-point energy, which matters with so much hydrogen.", "A label such as Ni1 counts that element's sites, in the structure's order.", "Our list of phases has no other structure of this formula, so none was compared.", "Nd is calculated as trivalent, with its 4f electrons held in the core, so their moment and levels are left out. Its PAW file is pslibrary's, regenerated with an added f projector that was set by agreement with VASP.", "Holding 4f in the core leaves false steps in formation energy from one lanthanide to the next. The energy above the hull mostly cancels these steps. A frozen 4f shell overstates the lanthanides' contraction."], "caution": "Some of these results are doubtful; see the notes after them.", "structure": {"cell": {"a": 5.046, "b": 5.436, "c": 7.318}, "sites": [["Nd", "2a", 0, 0.2038, 0], ["Mg", "2a", 0, 0.6857, 0.2218], ["Ni", "2a", 0, 0.053, 0.62], ["Ni", "2a", 0, 0.5072, 0.6022], ["Ni", "4b", 0.2426, 0.2725, 0.379], ["H", "2a", 0, 0.5664, 0.8213], ["H", "2a", 0, 0.7796, 0.5093], ["H", "4b", 0.2517, 0.0132, 0.2553]], "relaxed_in": "r²SCAN", "before_relaxation": {"source": "a calculated one from the Materials Project", "space_group": "Pmn2_1", "cell": {"a": 5.052, "b": 5.47, "c": 7.329}, "sites": [["Nd", "2a", 0, 0.2017, 0], ["Mg", "2a", 0, 0.6817, 0.2218], ["Ni", "2a", 0, 0.0509, 0.6204], ["Ni", "2a", 0, 0.507, 0.6025], ["Ni", "4b", 0.244, 0.2713, 0.3775], ["H", "2a", 0, 0.5617, 0.8226], ["H", "2a", 0, 0.7787, 0.5099], ["H", "4b", 0.2484, 0.0097, 0.2562]]}}, "values": {"formation_energy_eV_per_atom": -0.294, "energy_above_hull_meV_per_atom": 78, "band_gap_eV": 0.0, "states_at_fermi_level_per_eV_per_atom": 0.2, "unenhanced_sommerfeld_coefficient_mJ_per_K2_per_mol_of_atoms": 0.46, "density_g_per_cm3": 6.74, "volume_Å3_per_atom": 10.04, "magnetic_order_without_4f_moments": "antiferromagnetic", "kind_of_order_is_decided_in_this_method": true, "net_moment_without_4f_moments_μB_per_formula_unit": 0.0, "dimensions_of_bonding": 3, "is_polar": true, "nearest_neighbours_Å": {"Ni–H": 1.62, "Mg–H": 2.16, "Nd–H": 2.37}, "neighbours": {"Nd": "7 H at 2.37 to 2.53 Å, 12 Ni at 2.90 to 3.35 Å and 4 Mg (1 at 3.08, 1 at 3.25 and 2 at 3.30 Å)", "Mg": "3 H (1 at 2.16 and 2 at 2.20 Å), 9 Ni at 2.80 to 2.99 Å and 4 Nd (1 at 3.08, 1 at 3.25 and 2 at 3.30 Å)", "Ni1": "3 H (2 at 1.64 and 1 at 1.69 Å), 3 Ni (2 at 2.46 and 1 at 2.47 Å), 3 Nd (1 at 2.90 and 2 at 3.01 Å) and 2 Mg at 2.99 Å [3 more Ni at 2.90 to 2.97 Å]", "Ni2": "2 H at 1.63 and 1.64 Å (103° apart), 6 Ni at 2.41 to 2.97 Å, 3 Mg (2 at 2.87 and 1 at 2.95 Å) and 3 Nd (2 at 3.07 and 1 at 3.35 Å)", "Ni3": "2 H at 1.62 and 1.68 Å (107° apart), 6 Ni at 2.41 to 2.90 Å, 2 Mg at 2.80 and 2.83 Å and 3 Nd (1 at 3.03, 1 at 3.06 and 1 at 3.25 Å)", "H1": "3 Ni (2 at 1.62 and 1 at 1.64 Å) and 1 Nd at 2.37 Å", "H2 and H3": "2 Ni at 1.63 to 1.69 Å (122 to 127° apart), 1 Mg at 2.16 to 2.20 Å and 2 Nd at 2.48 to 2.53 Å"}, "lowest_mixture_of_other_formulas": [{"formula": "NdNiH4", "space_group": "Cmcm", "share_of_atoms": 0.6, "formation_energy_eV_per_atom": -0.536, "structure_is_from": "OQMD"}, {"formula": "MgNi2", "space_group": "P6_3/mmc", "share_of_atoms": 0.3, "formation_energy_eV_per_atom": -0.167, "structure_is_from": "the Materials Project"}, {"formula": "Ni", "share_of_atoms": 0.1}], "energy_above_that_mixture_meV_per_atom": 78}, "notes_on_the_results": {"notes": ["Through its 7 H, Nd shares edges with 3 Mg and 3 Ni, and corners with 6 Nd and 9 Ni. Through its 3 H, Mg shares edges with 3 Nd, and corners with 6 Ni. Through its 3 H, Ni1 shares edges with 3 Nd, and corners with 3 Mg and 3 Ni (Ni–H–Ni 122 to 127°). Through their 2 H, Ni2 and Ni3 each share corners with 3 Nd, 1 Mg and 3 Ni (Ni–H–Ni 106 to 127°).", "The formation energy is relative to double hcp Nd, hcp Mg, ferromagnetic fcc Ni and H₂ molecules.", "The relaxed crystal is itself among the listed phases, one from the Materials Project, and the Materials Project or the COD lists a sample in its space group.", "DFT often gives a metal weak moments, outside its 4f shells, that the real one lacks, so this one's may not be real. In the real crystal, ordered 4f spins can induce such weak moments, and set their order.", "It has no gap, as the valence and conduction bands overlap, by at least 0.45 eV."]}, "run_times": {"relaxation_and_ground_state": ["The learned potential PET-OMat, first guess at the structure, which DFT may not use (20 atoms): 11 s on 4 vCPUs (AMD EPYC).", "Our DFT code, r²SCAN single point, 2 runs (20 atoms): 29 s (180 k-points, light settings) and 38 s (75 k-points, spin-polarised) on 4 vCPUs (AMD EPYC).", "Our DFT code, r²SCAN single point, 62 runs (spin-polarised): from 22 s (20 atoms, 180 k-points, light settings) to 2.1 min (40 atoms, 210 k-points) on 16 vCPUs (AMD EPYC), summing to 58 min.", "Our DFT code, r²SCAN relaxation, 2 runs (spin-polarised): 44 s (20 atoms, 200 k-points, 6 steps) and 2.3 min (40 atoms, 210 k-points, 5 steps) on 16 vCPUs (AMD EPYC).", "Our DFT code, r²SCAN single point with band energies, 2 runs (40 atoms, 210 k-points, spin-polarised): 2.1 min (bands at 34 k-points) and 3.9 min (bands at 138 k-points) on 16 vCPUs (AMD EPYC).", "Together these used 18 vCPU-hours."]}}